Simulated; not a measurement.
{"formula": "CuScSnS3", "space_group": "Pnma", "property": "relaxed structure and formation energy", "method": {"name": "r²SCAN", "program": "dft", "known_error": "On compounds other than oxides and halides in our tests, it missed measured formation enthalpies by 0.06 eV per atom and volumes by 1.6% on average. Its competing phases and elements may have used one too. Put on one zero, their energies agreed within 0.13 meV per atom in nine of ten, but about one magnetic run in fifty ended in another state."}, "notes": ["The values with spin–orbit coupling rest on a further run, with no atom moved. All the others leave it out.", "The hull is built from a list of measured and predicted phases of these elements, in the same method. Most of those were relaxed by a learned potential and then loosely by DFT, which in a few left the potential's cell as it was.", "In our tests the cohesive energies of 22 transition metals missed by 0.4 eV per atom on average, and a compound carries its elements' errors in proportion.", "A label such as S1 counts that element's sites, in the structure's order.", "The formation energy is relative to fcc Cu, hcp Sc (ferromagnetic in r²SCAN, unlike the real metal; the moments lower that metal by about 40 meV per Sc atom), grey Sn and orthorhombic S₈.", "Our list of phases has no other structure of this formula, so none was compared.", "r²SCAN puts Cu's and Ag's filled d levels too high, so such a compound's gap is typically 0.6 to 1.1 eV too narrow, and can close."], "structure": {"cell": {"a": 9.533, "b": 3.777, "c": 13.954}, "sites": [["Cu", "4c", 0.1501, 0.25, 0.1312], ["Sc", "4c", 0.3425, 0.25, 0.4548], ["Sn", "4c", 0.4561, 0.25, 0.8427], ["S", "4c", 0.2196, 0.25, 0.2888], ["S", "4c", 0.3211, 0.25, 0.0128], ["S", "4c", 0.4881, 0.25, 0.6099]], "relaxed_in": "r²SCAN", "before_relaxation": {"source": "a calculated one from the Open Quantum Materials Database", "space_group": "Pnma", "cell": {"a": 9.158, "b": 3.825, "c": 13.967}, "sites": [["Cu", "4c", 0.1495, 0.25, 0.132], ["Sc", "4c", 0.3372, 0.25, 0.4578], ["Sn", "4c", 0.4755, 0.25, 0.8417], ["S", "4c", 0.2133, 0.25, 0.2916], ["S", "4c", 0.3319, 0.25, 0.0158], ["S", "4c", 0.4929, 0.25, 0.6106]]}}, "values": {"formation_energy_eV_per_atom": -1.144, "energy_above_hull_meV_per_atom": 14, "cohesive_energy_eV_per_atom": 4.48, "band_gap_eV": 1.66, "gap_is_direct": false, "least_direct_gap_eV": 1.7, "density_g_per_cm3": 4.28, "volume_Å3_per_atom": 20.93, "magnetic_order": "none", "formation_energy_with_spin_orbit_eV_per_atom": -1.14, "band_gap_with_spin_orbit_eV": 1.65, "least_direct_gap_with_spin_orbit_eV": 1.7, "dimensions_of_bonding": 3, "is_polar": false, "nearest_neighbours_Å": {"Cu–S": 2.3, "Sc–S": 2.57, "Sn–S": 2.63}, "neighbours": {"Cu": "4 S (1 at 2.30 and 3 at 2.32 Å) and 3 Sc (2 at 3.10 and 1 at 3.17 Å) [CuS₄ tetrahedron, angles 107 to 119°]", "Sc": "6 S at 2.57 to 2.64 Å and 3 Cu (2 at 3.10 and 1 at 3.17 Å) [ScS₆ octahedron, angles 87 to 94°]", "Sn": "4 S (2 at 2.63, 1 at 2.70 and 1 at 3.26 Å) [SnS₃ trigonal pyramid; 2 more S at 3.48 Å]", "S1": "1 Cu at 2.30 Å, 1 Sc at 2.60 Å and 2 Sn at 2.63 Å", "S2": "1 Cu at 2.32 Å, 2 Sc at 2.58 Å and 1 Sn at 2.70 Å", "S3": "2 Cu at 2.32 Å (109° apart), 3 Sc (1 at 2.57 and 2 at 2.64 Å) and 1 Sn at 3.26 Å"}, "shortest_distances_of_other_pairs_Å": {"Cu–Sn": 3.65, "Sc–Sn": 3.76, "Sc–Sc": 3.77, "Cu–Cu": 3.78, "Sn–Sn": 3.78}, "lowest_mixture_of_other_formulas": [{"formula": "CuScS2", "space_group": "P3m1", "share_of_atoms": 0.667, "formation_energy_eV_per_atom": -1.493, "structure_is_from": "the Materials Project"}, {"formula": "SnS", "space_group": "Pnma", "share_of_atoms": 0.333, "formation_energy_eV_per_atom": -0.488, "structure_is_from": "the Materials Project"}], "energy_above_that_mixture_meV_per_atom": 14}, "notes_on_the_results": {"notes": ["DFT reaches this structure both by itself and after a learned potential has taken the relaxation's first steps. No distortion of lower symmetry was looked for, except any that an order of spins or orbitals brings, so the crystal may be unstable against one.", "Through its 4 S, Cu shares edges with 3 Sc and 2 Sn, and corners with 2 Cu (Cu–S–Cu 109°), 3 Sc and 1 Sn. Through its 6 S, Sc shares edges with 3 Cu, 4 Sc and 2 Sn, and corners with 3 Cu and 3 Sn. Through its 4 S, Sn shares edges with 2 Cu and 2 Sc, and corners with 1 Cu, 3 Sc and 2 Sn (Sn–S–Sn 92°).", "No moments survive from a start with parallel spins.", "The band gap is indirect, from Γ to the zone-boundary point k = (0, 0.5, 0.5). The least direct gap lies at Γ. Here k is in the reciprocal axes of the conventional cell."]}, "run_times": {"relaxation_and_ground_state": ["The learned potential PET-MAD, first guess at the structure, which DFT may not use (24 atoms): 11 s on 4 vCPUs (AMD EPYC).", "r²SCAN single point, 3 runs (24 atoms): from 14 s (12 k-points) to 34 s (20 k-points, spin-polarised) on 4 vCPUs (AMD EPYC), summing to 78 s.", "r²SCAN single point (24 atoms, 84 k-points): 11 s on 16 vCPUs (AMD EPYC).", "r²SCAN relaxation, 2 runs (24 atoms): 16 s (20 k-points, 7 steps) and 16 s (16 k-points, 6 steps) on 16 vCPUs (AMD EPYC).", "r²SCAN single point with band energies, 2 runs (24 atoms, 20 k-points): 16 s (bands at 32 k-points) and 25 s (bands at 93 k-points) on 16 vCPUs (AMD EPYC).", "r²SCAN+SOC single point with band energies (24 atoms, 12 k-points, bands at 13 k-points): 28 s on 16 vCPUs (AMD EPYC).", "Together these used 36 vCPU-minutes."]}}